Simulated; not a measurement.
{"formula": "TiV3N4", "space_group": "Pm-3m", "property": "phonon-limited electrical resistivity", "method": {"name": "An attempt at harmonic phonons and their coupling to each spin's electrons by linear response in PBEsol, without spin–orbit coupling", "program": "dft", "known_error": "It leaves out magnons and disorder of the spins, and in our tests it gave 0.24 to 0.79 times the measured resistivities of seven magnets that are ordered at 300 K, and Fe's current a polarisation of 21%, against 77% measured in a film (arXiv:2412.20531)."}, "notes": ["It's in PBEsol since the DFT code's linear response in r²SCAN doesn't take magnets.", "The remaining notes are on the crystal's structure and ground state.", "r²SCAN can give a metal moments that are too large, or that the real one lacks, and can choose the wrong order."], "caution": "The crystal's structure or ground state is in some doubt; see the notes after the results.", "values": {"resistivity_300K_microohm_cm": null}, "structure": {"cell": {"a": 4.18}, "sites": [["Ti", "1a", 0, 0, 0], ["V", "3c", 0, 0.5, 0.5], ["N", "1b", 0.5, 0.5, 0.5], ["N", "3d", 0.5, 0, 0]], "relaxed_in": "r²SCAN", "starting_structure": "an ordered model of a disordered alloy, made by putting other elements into a structure from the Materials Project or the Crystallography Open Database and relaxing it with the learned potential PET-OMat"}, "ground_state": {"method": "r²SCAN", "program": "dft", "energy_above_hull_meV_per_atom": 70, "magnetic_order": "antiferromagnetic"}, "notes_on_the_results": {"notes": ["No value is given. PBEsol loses its moments, so the response would be of another state than the ground state's. Either state may be the real one.", "The remaining notes are on the crystal's structure and ground state.", "In its magnetic order, a distortion strains the crystal by up to 0.5%, which is averaged out in the structure that is given."]}, "run_times": {"this_property": ["PBEsol single point, 2 runs (16 atoms): 8 s (9×9×9 k-mesh) and 9 s (4×4×4 k-mesh, spin-polarised) on 4 vCPUs (AMD EPYC).", "PBEsol single point (16 atoms, 9×9×9 k-mesh, spin-polarised): 7 s on 16 vCPUs (AMD EPYC).", "PBEsol relaxation (16 atoms, 7×7×7 k-mesh, spin-polarised, 7 steps): 10 s on 16 vCPUs (AMD EPYC).", "Together these used 5.7 vCPU-minutes."]}}